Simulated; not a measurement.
{"material": "amorphous Ge₂₁Sb₁₂Te₆₇", "family": "selector and phase-change alloys", "design": {"base": "Te", "second": "Ge", "second_percent": 21, "third": "Sb", "third_percent": 12, "fourth": null, "fourth_percent": 0}, "nominal_atomic_percent": {"Ge": 21.0, "Sb": 12.0, "Te": 67.0}, "method": "One cell of this glass, which learned potentials quenched from the melt and DFT then relaxed. One cell's values scatter about the glass's. The melts were cooled under a load, which was chosen to bring six trial glasses near their measured densities. So fast a quench leaves more disorder than a real glass has, and the composition may really crystallise or unmix. The cells were relaxed in r²SCAN+rVV10 at one k-point, without spin, first by VASP and then more tightly by our DFT code, which moved this cell's atoms by up to 0.06 Å. The density, the neighbours, the spectrum and HSE06's levels are our DFT code's, of the cells as it left them. The moduli, the formation energy and any dielectric constant are VASP's, of the cells as VASP had left them. A cell counts as relaxed if no force is over 0.15 eV/Å. A learned potential proposes how the ions follow a strain or a field, and directions in which it slides are pinned. That can leave one cell's modulus a fifth too high. The moduli are Voigt's averages, an upper bound. Neighbours are counted within 0.4 Å of the sum of their covalent radii but not across four-membered rings, and their means are over the atoms. The mean bond length averages each kind of bond's median. The formation energy is from the elements' crystals and molecules, whose runs had their own cutoff and k-meshes, with no correction. The electrons' responses are plain r²SCAN's. The spectrum is our DFT code's, of independent electrons on a 2×2×2 mesh, with the empty bands raised by HSE06's shift. Tauc's line is fitted where α is 100,000 to 400,000 per cm. The index is at 1550 nm, from that spectrum alone. The index leaves out the defects' absorption, below the Tauc gap or under 0.25 eV in r²SCAN. A nearly gapless cell's index can be a fifth from the others'. In plain r²SCAN this cell's gap is 0.34 eV at Γ, but 0.07 eV on the spectrum's mesh, so a gap at Γ overstates its band gap.", "check_against_measurements": {"summary": "Against measurements on chalcogenide films and glasses, this method's mean error, and its root-mean-square error in a change, were: density 3% low and 4% (32 cases, and 1 with no value); Young's modulus 14% low and 20% (32 cases); index 7% high and 11% (18 cases); dielectric constant κ 4% high and 24% (8 cases, and 2 with no value); Tauc gap 22% low and 29% (27 cases). Over amorphous materials of all sorts, they were 1% high and 2% for 50 bond lengths, and 1% high and 13% for 53 coordination numbers. Between like materials the Tauc gap did no better than predicting no change. There were too few cases to judge dielectric constant κ. No formation energy or thermal conductivity was compared. The check didn't have our DFT code's relaxation, spectra and levels, so the errors with those are untested.", "properties": {"density": {"bar": "met", "least_change_taken_as_resolved": "10%"}, "Young's modulus": {"bar": "missed, with an error in a change of 20%, against a bar of 13% and 44% for predicting no change", "least_change_taken_as_resolved": "22%"}, "refractive index": {"bar": "missed, with an error in a change of 11%, against a bar of 3.5% and 22% for predicting no change", "least_change_taken_as_resolved": "13%"}, "mean bond length": {"bar": "missed, with an error in a change of 2.7% among films, against a bar of 2% and 22% for predicting no change", "least_change_taken_as_resolved": "4%"}, "mean coordination number": {"bar": "missed, with an error in a change of 13% (15% among films), against a bar of 10% and 69% for predicting no change", "least_change_taken_as_resolved": "17%"}}, "failed": {"Tauc gap, between like materials": "an error in a change of 29%, against a bar of 9% and 24% for predicting no change"}}, "atoms_in_the_cell": {"Ge": 21, "Sb": 12, "Te": 67}, "density_g_per_cm3": 5.681, "youngs_modulus_gpa": null, "mean_coordination": 2.62, "mean_bond_length_angstrom": 2.773, "formation_energy_ev_per_atom": 0.047, "refractive_index": 4.701, "tauc_gap_ev": 0.576, "bulk_modulus_gpa": null, "shear_modulus_gpa": null, "hse06_gap_between_levels_at_gamma_ev": 0.482, "failures": ["It gave no response to a field. As VASP had left it, its gap in r²SCAN is under 0.25 eV, which is too narrow for a finite field."], "structure_from_the_learned_potential": {"cubic_cell_side_angstrom": 14.944, "positions_angstrom": {"Ge": [[1.332, 5.307, 0.001], [5.492, 14.423, 10.705], [4.52, 10.28, 4.45], [0.383, 3.037, 0.57], [8.416, 2.921, 6.779], [8.563, 5.217, 3.567], [4.076, 2.983, 13.633], [13.976, 8.765, 10.51], [12.681, 1.505, 3.624], [8.84, 9.111, 3.3], [9.294, 1.405, 3.265], [11.403, 6.293, 6.989], [5.963, 7.271, 12.214], [9.734, 14.888, 10.294], [1.108, 0.361, 0.263], [14.78, 0.793, 8.205], [3.019, 7.579, 5.892], [8.648, 11.702, 9.55], [6.867, 10.742, 11.055], [1.195, 0.032, 5.05], [10.716, 3.709, 9.75]], "Sb": [[0.5, 2.626, 11.375], [6.686, 7.929, 8.534], [1.428, 11.92, 2.449], [5.944, 12.035, 1.337], [12.265, 13.411, 1.128], [1.17, 2.71, 5.481], [0.255, 11.457, 13.537], [1.079, 7.87, 3.99], [8.713, 7.094, 14.942], [11.775, 10.846, 7.294], [5.664, 2.295, 3.808], [13.808, 5.853, 12.072]], "Te": [[5.786, 2.055, 11.164], [2.924, 11.324, 6.263], [12.26, 9.818, 4.694], [13.514, 2.344, 6.479], [1.504, 8.827, 12.878], [7.502, 3.007, 1.76], [2.092, 2.096, 8.211], [14.113, 10.726, 1.173], [2.324, 9.04, 7.915], [7.355, 0.478, 5.285], [8.143, 8.341, 11.079], [10.991, 14.35, 5.051], [9.428, 7.294, 5.256], [5.494, 8.072, 5.332], [14.413, 11.399, 9.968], [10.324, 4.905, 1.309], [3.514, 13.984, 4.417], [11.199, 6.812, 12.474], [11.189, 1.235, 1.269], [4.743, 6.487, 10.068], [3.37, 5.21, 6.853], [6.631, 5.318, 13.754], [6.337, 13.128, 12.808], [10.415, 3.356, 4.773], [6.397, 4.562, 5.456], [4.787, 14.895, 1.558], [0.189, 13.489, 6.984], [7.534, 14.094, 8.975], [3.176, 5.85, 1.773], [10.341, 12.247, 3.44], [14.397, 6.282, 5.742], [4.86, 0.846, 6.789], [9.947, 0.975, 12.68], [6.472, 0.635, 14.325], [7.039, 7.303, 2.245], [5.9, 2.911, 8.466], [2.17, 11.443, 10.762], [9.18, 5.299, 8.375], [10.636, 1.464, 8.36], [12.351, 6.654, 2.038], [9.421, 3.606, 12.001], [13.828, 14.461, 13.887], [10.99, 12.618, 10.523], [13.876, 0.362, 10.551], [13.457, 3.305, 13.384], [2.356, 0.987, 12.77], [13.164, 4.556, 9.488], [5.56, 10.5, 8.742], [3.383, 13.647, 9.356], [3.365, 9.676, 2.191], [11.679, 8.433, 8.763], [4.877, 9.237, 13.581], [2.499, 12.684, 14.776], [8.458, 13.595, 1.417], [7.463, 9.954, 14.462], [0.103, 10.43, 5.073], [3.348, 3.079, 1.531], [12.197, 9.427, 12.45], [10.803, 8.961, 1.36], [2.554, 5.107, 12.646], [14.732, 7.446, 14.687], [10.08, 12.61, 14.305], [8.945, 10.787, 7.103], [14.663, 14.555, 2.932], [6.585, 11.753, 4.06], [14.21, 3.846, 2.799], [0.917, 6.009, 8.078]]}}, "structure_relaxed_by_dft": {"cubic_cell_side_angstrom": 14.996, "positions_angstrom": {"Ge": [[1.191, 5.23, 0.224], [5.459, 14.407, 10.716], [4.6, 10.432, 4.538], [0.32, 2.874, 0.757], [8.401, 2.954, 6.838], [8.635, 5.197, 3.516], [4.018, 2.979, 13.91], [14.205, 8.797, 10.209], [12.586, 1.339, 3.818], [8.932, 9.164, 3.264], [9.235, 1.319, 3.199], [11.517, 6.351, 6.964], [5.915, 7.231, 12.342], [9.688, 14.92, 10.314], [0.975, 0.207, 0.133], [14.867, 0.904, 8.236], [3.065, 7.588, 5.829], [8.72, 11.633, 9.603], [6.866, 10.724, 11.092], [1.213, 0.142, 4.992], [10.764, 3.762, 9.698]], "Sb": [[0.44, 2.745, 11.468], [6.507, 7.8, 8.603], [1.534, 12.07, 2.408], [6.097, 12.159, 1.47], [12.324, 13.502, 0.954], [1.137, 2.845, 5.409], [0.3, 11.278, 13.571], [1.145, 7.987, 3.925], [8.775, 7.092, 14.94], [11.853, 11.038, 7.244], [5.704, 2.401, 3.918], [13.822, 5.896, 12.136]], "Te": [[5.764, 1.983, 11.269], [2.892, 11.324, 6.346], [12.306, 10.008, 4.651], [13.581, 2.421, 6.492], [1.671, 8.76, 13.146], [7.518, 2.948, 1.783], [2.135, 2.187, 8.265], [14.324, 10.75, 1.234], [2.323, 8.958, 7.892], [7.339, 0.56, 5.405], [8.024, 8.27, 11.045], [10.981, 14.251, 5.171], [9.519, 7.292, 5.147], [5.525, 8.162, 5.282], [14.659, 11.497, 9.974], [10.399, 4.89, 1.242], [3.536, 14.09, 4.523], [11.271, 7.003, 12.404], [11.323, 1.252, 1.338], [4.511, 6.599, 10.247], [3.398, 5.214, 6.797], [6.64, 5.271, 13.861], [6.301, 13.18, 12.848], [10.42, 3.253, 4.738], [6.439, 4.658, 5.507], [4.758, 14.833, 1.623], [0.224, 13.675, 6.977], [7.51, 14.008, 8.988], [3.01, 5.662, 2.1], [10.548, 12.204, 3.431], [14.479, 6.373, 5.633], [4.812, 0.941, 6.899], [9.863, 1.061, 12.658], [6.299, 0.605, 14.334], [7.132, 7.339, 2.211], [5.911, 2.97, 8.644], [2.352, 11.312, 10.694], [9.257, 5.397, 8.344], [10.624, 1.446, 8.398], [12.371, 6.662, 2.057], [9.343, 3.642, 11.863], [13.822, 14.408, 13.705], [11.024, 12.713, 10.566], [13.933, 0.463, 10.568], [13.415, 3.389, 13.435], [2.289, 1.054, 12.86], [13.197, 4.656, 9.474], [5.712, 10.51, 8.636], [3.244, 13.689, 9.408], [3.501, 9.927, 2.229], [11.852, 8.559, 8.648], [5.012, 9.22, 13.816], [2.504, 12.727, 14.723], [8.564, 13.717, 1.5], [7.659, 10.029, 14.354], [0.223, 10.57, 5.038], [3.124, 2.905, 1.67], [12.493, 9.514, 12.228], [10.911, 8.959, 1.289], [2.519, 5.105, 12.972], [14.703, 7.391, 14.776], [10.05, 12.714, 14.333], [9.032, 10.792, 7.12], [14.609, 14.595, 2.981], [6.682, 11.919, 4.2], [14.127, 3.67, 3.008], [0.923, 5.977, 7.999]]}}, "structure_as_vasp_had_left_it": {"cubic_cell_side_angstrom": 15.001, "positions_angstrom": {"Ge": [[1.208, 5.236, 0.211], [5.451, 14.433, 10.723], [4.602, 10.435, 4.548], [0.34, 2.877, 0.752], [8.398, 2.943, 6.841], [8.628, 5.203, 3.53], [4.043, 2.984, 13.908], [14.219, 8.801, 10.23], [12.579, 1.326, 3.832], [8.923, 9.167, 3.271], [9.236, 1.304, 3.194], [11.54, 6.342, 6.979], [5.918, 7.237, 12.336], [9.689, 14.922, 10.323], [0.977, 0.202, 0.126], [14.88, 0.913, 8.236], [3.059, 7.593, 5.835], [8.701, 11.644, 9.617], [6.83, 10.74, 11.101], [1.211, 0.154, 4.985], [10.768, 3.757, 9.705]], "Sb": [[0.454, 2.748, 11.464], [6.561, 7.817, 8.592], [1.522, 12.073, 2.429], [6.088, 12.147, 1.458], [12.33, 13.487, 0.96], [1.12, 2.87, 5.379], [0.301, 11.297, 13.568], [1.152, 7.993, 3.91], [8.776, 7.093, 14.948], [11.857, 11.039, 7.259], [5.7, 2.382, 3.902], [13.835, 5.894, 12.139]], "Te": [[5.784, 2.006, 11.275], [2.891, 11.338, 6.355], [12.31, 10.001, 4.658], [13.578, 2.425, 6.495], [1.674, 8.767, 13.116], [7.526, 2.942, 1.769], [2.14, 2.2, 8.282], [14.327, 10.745, 1.23], [2.312, 8.967, 7.899], [7.339, 0.55, 5.41], [8.036, 8.304, 11.07], [10.987, 14.241, 5.188], [9.533, 7.289, 5.15], [5.528, 8.161, 5.299], [14.656, 11.508, 9.985], [10.396, 4.89, 1.245], [3.535, 14.096, 4.519], [11.273, 6.995, 12.414], [11.33, 1.242, 1.335], [4.547, 6.596, 10.217], [3.388, 5.212, 6.794], [6.643, 5.27, 13.855], [6.285, 13.206, 12.862], [10.425, 3.244, 4.738], [6.43, 4.65, 5.505], [4.755, 14.855, 1.633], [0.217, 13.686, 6.97], [7.505, 14.029, 8.991], [3.013, 5.687, 2.1], [10.553, 12.196, 3.434], [14.479, 6.371, 5.619], [4.804, 0.94, 6.9], [9.879, 1.051, 12.673], [6.325, 0.62, 14.359], [7.121, 7.332, 2.216], [5.906, 2.981, 8.638], [2.349, 11.326, 10.703], [9.261, 5.395, 8.351], [10.627, 1.44, 8.4], [12.386, 6.666, 2.041], [9.359, 3.639, 11.882], [13.828, 14.396, 13.703], [11.022, 12.709, 10.577], [13.938, 0.467, 10.566], [13.429, 3.382, 13.445], [2.307, 1.051, 12.858], [13.204, 4.656, 9.472], [5.716, 10.521, 8.622], [3.239, 13.705, 9.408], [3.501, 9.922, 2.235], [11.863, 8.554, 8.663], [4.974, 9.209, 13.822], [2.511, 12.736, 14.742], [8.565, 13.709, 1.502], [7.622, 10.039, 14.387], [0.216, 10.575, 5.044], [3.144, 2.919, 1.681], [12.492, 9.516, 12.246], [10.913, 8.966, 1.288], [2.537, 5.113, 12.959], [14.717, 7.398, 14.772], [10.05, 12.7, 14.335], [9.027, 10.781, 7.138], [14.625, 14.604, 2.963], [6.695, 11.908, 4.193], [14.133, 3.67, 3.003], [0.911, 5.987, 8.0]]}}, "notes_on_the_results": {"why_null": "Values of youngs_modulus_gpa, bulk_modulus_gpa and shear_modulus_gpa that aren't known to be sound are left out."}, "run_times": ["melt and quench on a learned NEP in LAMMPS, and an anneal on PET-MAD-S 1.6, 6 runs (100 atoms): 925 to 1,227 s each on 4 vCPUs (AMD EPYC).", "r²SCAN+rVV10 relaxation in our DFT code, 6 runs (100 atoms): 73 to 378 s each on 8 vCPUs (AMD EPYC, Intel Xeon).", "r²SCAN optical spectrum and HSE06 levels in our DFT code, 6 runs (100 atoms): 125 to 212 s each on 16 vCPUs (AMD EPYC)."]}